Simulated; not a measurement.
{"material": "amorphous Ta₂O₅", "defect": "C in place of O", "method": "These results are calculated by density functional theory, in the hybrid HSE06 unless a key names another functional. The film is modelled by 6 periodic cells, with no surface, which were chosen from 8 for a low energy and a wide gap. First the learned potential PET-MAD-S 1.6 quenched them from the melt at about 70 K/ps, with springs to keep hot anions from pairing. r²SCAN then aged each by keeping whichever of over 100 local disturbances lowered it, and r²SCAN+rVV10 relaxed it to zero stress. Plain r²SCAN then relaxed its atoms once more. Each site is a random O atom of a cell. The film only relaxes about the defect, and isn't melted or annealed with it, so an impurity that was there during growth may be bonded otherwise. Our plane-wave PAW DFT code relaxed each charge at fixed volume and spin, first in r²SCAN (500 eV) from distorted starts and from the neighbouring charges' structures, and then in HSE06 (450 eV) from the best of those, at Γ. Spin–orbit coupling and zero-point motion are left out. Charged cells have Kumagai and Oba's correction, and vertical levels that of Gake et al., both in our own code, with the film's dielectric constants from perturbation theory in r²SCAN, at Γ in one to three of its cells.", "known_error": "In our tests, mostly on vacancies, H and main-group guests in oxides and nitrides, a site's thermodynamic level in HSE06 moved by 0.05 eV in VASP at the same structures (root mean square), by 0.2 in a cell four times as large, and by 0.2 with 60% more starts, which moved a mean of six sites by 0.1. Most hardly moved, and a few by 1 eV or more. Those starts moved HSE06's vertical levels by 0.4 eV, and formation energies in both HSE06 and r²SCAN by 0.2, apart from two sites in Si₃N₄. Where we compared them, HSE06's gaps of such cells lay from about 1.5 eV under measured ones (SiO₂ and AlN) to about 1 over (Nb₂O₅), so whether a level near an edge is in a real film's gap isn't settled.", "check_against_measurements": "In HSE06, eleven vertical levels in amorphous oxides were 0.9 eV from measured absorption, photoemission and detrapping energies (root mean square), which misses our bar of 0.6, though an absorption also has the attraction that these leave out. The error in a change was 1.2 eV, against 2.1 for predicting none. HSE06's thermodynamic levels in two silicate glasses failed against redox potentials in melts: under 80% of pairs were in order, and changes were worse than predicting none. A melt compensates each charge and these cells don't, and the errors follow the defect's charge, by about 1 eV for each unit.", "definitions": "A level is the Fermi level at which two relaxed charges are equal in energy, whatever barrier lies between them. A vertical level keeps the atoms of its first charge, and has no attraction between electron and hole. Each method's edges are its own highest filled and lowest empty levels of the same cell with nothing added. They can be tail states, and they and the film's own traps can lie on the miscoordinated atoms that a fast quench leaves. U is the level at which a charge gains an electron less that at which it loses one. It is given only at sites where every carrier is on or beside the defect, so its mean needn't be the difference of the mean levels. A carrier counts as spread if under about half of it lies in a sphere of 15 atoms' volume. So small a cell can't hold a shallow, hydrogen-like state. A state with no unpaired electron is spin-restricted. Each method has its own state of each charge, which is the lowest that it found, except that one with a spread carrier has to be 0.7 eV lower to count, and one with a carrier trapped elsewhere 0.5 eV. Charges that weren't tried can be lower, as the film itself can trap further carriers. A bond is any contact within 0.45 Å of the covalent radii's sum that no third atom bridges at over 80°. Formation energies have the Fermi level at the method's own valence edge, and exchange atoms with graphite and O₂ molecules. They leave out what the glass itself gained, where undoing the defect shows a gain. An atom's spin or share is that in its Voronoi cell.", "charges_tried": ["+2", "+1", "0", "−1", "−2"], "site": "4 of 6", "place_angstrom": [11.19, 9.85, 10.6], "bonds_of_the_O_that_was_there_in_r2scan": "Ta at 1.89, Ta at 1.96 Å", "the_host_cells_atoms_by_number_of_bonds_in_r2scan": {"O": {"2": 60, "3": 15}, "Ta": {"4": 1, "5": 14, "6": 14, "7": 1}}, "structure_before_relaxing_made_from_the_r2scan_host": {"lattice_angstrom": [[11.385, -0.149, 0.019], [-0.15, 11.592, -0.033], [0.018, -0.032, 11.585]], "positions_angstrom": {"O1": [10.08, 2.67, 7.03], "O2": [6.6, 0.81, 3.03], "O3": [1.36, 6.99, 7.25], "O4": [3.78, 0.42, 7.86], "O5": [0.48, 7.33, 9.8], "O6": [8.26, 4.22, 11.68], "O7": [0.49, 2.14, 9.58], "O8": [6.89, 9.37, 9.47], "O9": [7.6, 3.61, 7.08], "O10": [2.51, 10.36, 0.51], "O11": [4.69, 9.65, 7.81], "O12": [7.02, 8.35, 1.96], "O13": [11.04, 9.82, 5.12], "O14": [7.84, -1.3, 3.63], "O15": [6.18, 9.3, 5.57], "O16": [6.3, 3.47, 1.63], "O17": [4.39, 12.11, 4.33], "O18": [3.3, 6.65, 11.03], "O19": [7.62, 5.57, 5.23], "O20": [2.9, 8.93, 9.8], "O21": [3.16, 3.26, 3.51], "O22": [10.96, 4.2, 2.57], "O23": [5.86, 11.61, 6.14], "O24": [5.0, 9.76, 3.15], "O25": [5.49, 5.91, 6.39], "O26": [0.71, 3.21, 4.6], "O27": [2.99, 5.38, 8.45], "O28": [10.39, 6.23, 0.28], "O29": [1.05, 8.03, 0.74], "O30": [7.23, 1.32, 10.94], "O31": [9.91, 0.61, 10.91], "O32": [1.83, 5.92, 3.08], "O33": [3.13, 7.97, 2.15], "O34": [2.7, 1.44, 5.53], "O35": [10.83, 11.57, 8.2], "O36": [8.93, 3.02, 9.53], "O37": [5.44, 6.15, 1.56], "O38": [9.92, 4.56, 5.12], "O39": [10.57, 9.06, 7.38], "O40": [4.81, 8.71, 12.05], "O41": [4.74, -0.13, -0.85], "O42": [8.76, 2.34, 4.22], "O43": [1.4, 4.73, 10.34], "O44": [5.26, 4.44, 10.68], "O45": [5.44, 7.28, 4.06], "O46": [7.19, 8.03, 7.38], "O47": [10.53, 6.99, 5.65], "O48": [8.61, 5.39, 2.57], "O49": [8.7, 2.24, 1.59], "O50": [7.46, 10.57, 0.38], "O51": [10.63, 3.26, 0.09], "O52": [1.69, 3.47, 1.33], "O53": [5.51, 6.9, 9.08], "O54": [4.97, 2.94, 6.67], "O55": [10.93, 4.89, 8.23], "O56": [8.29, 5.77, 8.56], "O57": [1.56, 8.15, 4.63], "O58": [6.59, 11.63, 8.61], "O59": [1.82, 9.71, 7.11], "O60": [1.99, 11.42, 9.68], "O61": [3.05, 2.33, 10.8], "O62": [9.18, 7.98, 10.01], "O63": [1.12, 0.97, 0.16], "O64": [9.67, 8.7, 1.1], "O65": [7.14, 6.5, 11.04], "O66": [0.72, 9.73, 2.76], "O67": [3.63, 1.03, 1.75], "O68": [6.24, 3.42, 4.28], "O69": [1.26, 0.86, 3.19], "O70": [10.63, 0.6, 5.22], "O71": [8.32, 10.63, 6.8], "O72": [10.82, 6.96, 3.08], "O73": [8.25, 7.74, 4.51], "O74": [9.77, 11.05, 2.4], "Ta75": [10.14, 10.75, 6.67], "Ta76": [4.39, 1.2, 6.33], "Ta77": [9.17, 4.08, 8.09], "Ta78": [6.02, 10.81, 4.24], "Ta79": [3.07, 0.58, 0.01], "Ta80": [1.41, 4.15, 3.03], "Ta81": [7.3, 2.46, 2.95], "Ta82": [11.18, 10.98, 3.55], "Ta83": [1.27, 3.03, 11.06], "Ta84": [6.26, 4.25, 5.96], "Ta85": [4.24, 5.78, 9.75], "Ta86": [8.92, 2.14, 11.29], "Ta87": [6.42, 4.98, 0.48], "Ta88": [9.8, 4.78, 1.17], "Ta89": [3.02, 1.44, 3.56], "Ta90": [6.43, 11.18, 10.41], "Ta91": [1.08, 5.91, 8.8], "Ta92": [5.16, 7.96, 2.25], "Ta93": [10.33, 2.7, 5.2], "Ta94": [8.29, 9.75, 1.81], "Ta95": [1.19, 7.81, 2.8], "Ta96": [0.49, 8.29, 6.22], "Ta97": [10.72, 8.1, 11.14], "Ta98": [2.96, 10.22, 8.42], "Ta99": [6.54, 9.98, 7.49], "Ta100": [7.51, 7.32, 9.38], "Ta101": [2.94, 8.55, 11.71], "Ta102": [0.22, 0.26, 10.04], "Ta103": [6.63, 7.31, 5.51], "Ta104": [9.4, 6.22, 4.26], "C105": [11.19, 9.85, 10.6]}}, "gap_in_hse06_ev": 5.05, "gap_in_r2scan_ev": 3.94, "levels": [{"charges": "+2/+1", "above_valence_edge_in_hse06_ev": 3.37, "below_conduction_edge_in_hse06_ev": 1.68, "above_valence_edge_in_r2scan_ev": 2.51}, {"charges": "+1/0", "above_valence_edge_in_hse06_ev": 3.58, "below_conduction_edge_in_hse06_ev": 1.47, "above_valence_edge_in_r2scan_ev": 2.78}, {"charges": "0/−1", "above_valence_edge_in_hse06_ev": 3.7, "below_conduction_edge_in_hse06_ev": 1.35, "above_valence_edge_in_r2scan_ev": 2.79}, {"charges": "−1/−2", "above_valence_edge_in_hse06_ev": 3.49, "below_conduction_edge_in_hse06_ev": 1.56, "above_valence_edge_in_r2scan_ev": 2.68}, {"charges": "0/−2", "above_valence_edge_in_hse06_ev": 3.59, "below_conduction_edge_in_hse06_ev": 1.46, "above_valence_edge_in_r2scan_ev": 2.74}], "vertical_levels": [{"from_charge": "+2", "to_charge": "+1", "above_valence_edge_in_hse06_ev": 4.44, "below_conduction_edge_in_hse06_ev": 0.61}, {"from_charge": "+1", "to_charge": "+2", "above_valence_edge_in_hse06_ev": 2.08, "below_conduction_edge_in_hse06_ev": 2.97}, {"from_charge": "+1", "to_charge": "0", "above_valence_edge_in_hse06_ev": 4.43, "below_conduction_edge_in_hse06_ev": 0.62}, {"from_charge": "0", "to_charge": "+1", "above_valence_edge_in_hse06_ev": 2.62, "below_conduction_edge_in_hse06_ev": 2.44}, {"from_charge": "−1", "to_charge": "0", "above_valence_edge_in_hse06_ev": 2.45, "below_conduction_edge_in_hse06_ev": 2.6}, {"from_charge": "−1", "to_charge": "−2", "above_valence_edge_in_hse06_ev": 4.39, "below_conduction_edge_in_hse06_ev": 0.66}, {"from_charge": "−2", "to_charge": "−1", "above_valence_edge_in_hse06_ev": 2.54, "below_conduction_edge_in_hse06_ev": 2.51}], "u_by_charge_in_hse06_ev": {"+1": 0.21, "0": 0.12, "−1": -0.21}, "states_in_hse06": [{"charge": "+2", "unpaired_electrons": 0, "carriers": "on or beside the defect", "lowest_of_the_charges_tried_at_fermi_levels": "below 3.37 eV", "formation_energy_in_r2scan_ev": 2.98, "correction_included_in_hse06_ev": 0.23, "bonds_of_the_added_C": "O at 1.26, Ta at 2.38, Ta at 2.43 Å", "new_bonds_between_anions": ["O10–C105 at 1.27 Å"], "unpaired_electrons_tried_in_either_method": [0, 2], "starts": {"HSE06": 1, "r²SCAN": 11}, "largest_force_ev_per_angstrom": 0.027, "relaxed_positions_of_atoms_that_moved_over_0.15_angstrom": {"O1": [9.97, 2.48, 7.08], "O2": [6.77, 0.84, 3.04], "O7": [0.65, 2.24, 9.57], "O9": [7.46, 3.66, 7.18], "O10": [1.57, 10.14, 0.16], "O17": [4.52, 12.2, 4.24], "O21": [3.12, 3.05, 3.47], "O22": [10.99, 4.02, 2.71], "O26": [0.74, 3.24, 4.8], "O28": [10.35, 6.11, 0.51], "O29": [1.04, 7.75, 0.88], "O32": [1.86, 5.85, 3.33], "O34": [2.66, 1.12, 5.44], "O38": [9.8, 4.51, 5.57], "O40": [4.55, 8.88, 12.13], "O48": [8.65, 5.2, 2.8], "O49": [8.78, 2.48, 1.54], "O52": [1.74, 3.64, 1.39], "O54": [4.84, 2.93, 6.55], "O61": [3.16, 2.38, 10.96], "O67": [3.47, 0.62, 1.69], "O72": [10.82, 6.83, 3.24], "Ta77": [9.2, 4.11, 7.93], "Ta79": [3.03, 0.66, -0.14], "Ta80": [1.45, 4.1, 3.19], "Ta83": [1.25, 3.13, 11.21], "Ta86": [8.86, 2.25, 11.18], "Ta88": [9.76, 4.6, 1.38], "Ta89": [3.01, 1.24, 3.49], "Ta95": [1.17, 7.71, 2.93], "Ta97": [10.68, 7.82, 11.29], "Ta101": [2.83, 8.32, 11.71], "Ta102": [0.2, 0.48, 9.96], "Ta104": [9.4, 6.16, 4.48], "C105": [11.85, 9.88, 11.19]}}, {"charge": "+1", "unpaired_electrons": 1, "carriers": "on or beside the defect", "lowest_of_the_charges_tried_at_fermi_levels": "above 3.37 eV and below 3.58 eV", "formation_energy_in_r2scan_ev": 5.49, "correction_included_in_hse06_ev": 0.07, "bonds_of_the_added_C": "O at 1.37, Ta at 2.19, Ta at 2.30 Å", "new_bonds_between_anions": ["O10–C105 at 1.37 Å"], "atoms_with_most_spin": [{"atom": "C105", "spin": 0.57}], "unpaired_electrons_tried_in_either_method": [1, 3], "starts": {"HSE06": 1, "r²SCAN": 19}, "largest_force_ev_per_angstrom": 0.037, "relaxed_positions_of_atoms_that_moved_over_0.15_angstrom": {"O10": [1.71, 10.2, 0.16], "O12": [6.92, 8.42, 1.87], "O21": [3.13, 3.09, 3.41], "O29": [1.05, 7.81, 0.85], "O32": [1.85, 5.87, 3.27], "O34": [2.67, 1.28, 5.46], "O40": [4.57, 8.9, 12.13], "O52": [1.73, 3.63, 1.32], "O61": [3.12, 2.3, 10.94], "O62": [9.27, 8.12, 10.01], "O67": [3.47, 0.64, 1.72], "Ta89": [2.98, 1.29, 3.51], "Ta101": [2.84, 8.41, 11.68], "C105": [11.89, 9.88, 11.16]}}, {"charge": "0", "unpaired_electrons": 0, "carriers": "on or beside the defect", "lowest_of_the_charges_tried_at_fermi_levels": "above 3.58 eV and below 3.59 eV", "formation_energy_in_r2scan_ev": 8.27, "bonds_of_the_added_C": "O at 1.43, Ta at 2.06, Ta at 2.17 Å", "new_bonds_between_anions": ["O10–C105 at 1.43 Å"], "other_minima": [{"uncorrected_energy_over_this_in_hse06_ev": 0.24, "unpaired_electrons": 2}], "unpaired_electrons_tried_in_either_method": [0, 2], "starts": {"HSE06": 2, "r²SCAN": 16}, "largest_force_ev_per_angstrom": 0.025, "relaxed_positions_of_atoms_that_moved_over_0.15_angstrom": {"O10": [1.79, 10.21, 0.17], "O12": [6.91, 8.44, 1.88], "O21": [3.14, 3.12, 3.41], "O29": [1.06, 7.83, 0.85], "O35": [10.76, 11.46, 8.27], "O40": [4.57, 8.91, 12.13], "O43": [1.51, 4.63, 10.25], "O56": [8.42, 5.85, 8.58], "O61": [3.11, 2.27, 10.94], "O62": [9.27, 8.19, 9.99], "O67": [3.49, 0.67, 1.75], "Ta100": [7.64, 7.4, 9.4], "Ta101": [2.83, 8.45, 11.68], "C105": [11.92, 9.84, 11.14]}}, {"charge": "−1", "unpaired_electrons": 1, "carriers": "on or beside the defect", "formation_energy_in_r2scan_ev": 11.06, "correction_included_in_hse06_ev": 0.07, "bonds_of_the_added_C": "Ta at 1.98, Ta at 2.01 Å", "atoms_with_most_spin": [{"atom": "C105", "spin": 0.7}], "unpaired_electrons_tried_in_either_method": [1], "starts": {"HSE06": 1, "r²SCAN": 15}, "largest_force_ev_per_angstrom": 0.032, "relaxed_positions_of_atoms_that_moved_over_0.15_angstrom": {"O5": [0.41, 7.17, 9.85], "O7": [0.59, 2.25, 9.55], "O22": [10.94, 4.06, 2.7], "O28": [10.48, 6.1, 0.46]}}, {"charge": "−2", "unpaired_electrons": 0, "lowest_of_the_charges_tried_at_fermi_levels": "above 3.59 eV", "formation_energy_in_r2scan_ev": 13.74, "correction_included_in_hse06_ev": 0.28, "bonds_of_the_added_C": "Ta at 1.90, Ta at 1.91 Å", "unpaired_electrons_tried_in_either_method": [0], "starts": {"HSE06": 1, "r²SCAN": 8}, "largest_force_ev_per_angstrom": 0.012, "relaxed_positions_of_atoms_that_moved_over_0.15_angstrom": {"O1": [9.98, 2.56, 7.01], "O5": [0.39, 7.14, 9.85], "O7": [0.61, 2.24, 9.54], "O22": [10.91, 4.06, 2.74], "O28": [10.46, 6.09, 0.49], "O38": [9.87, 4.56, 5.35], "O48": [8.63, 5.32, 2.71], "O60": [2.12, 11.52, 9.68], "Ta88": [9.8, 4.68, 1.29], "C105": [11.38, 9.77, 10.58]}}]}